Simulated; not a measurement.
{"formula": "Li2S2", "space_group": "P4_2/mnm", "property": "orbital make-up of the electronic states", "method": {"name": "r²SCAN, with Löwdin's projections of the states", "program": "our DFT code", "known_error": "In our tests on 61 crystals, our DFT code and VASP agreed within 0.05 eV on a centre and 1 point on a share nine times in ten, but another choice of orbitals often changes a share by 10 to 60% of itself, and typically moves a centre by 0.1 eV, or by 0.3 for an early metal's d and 0.7 for a metal's p."}, "notes": ["Our DFT code projects the states on free atoms' orbitals, made orthogonal by Löwdin's method, and our own script averages over energy, so counts and shares are approximate.", "A shell's centre is the mean energy of the middle 80% of its filled states, over all its element's atoms, and its marks are the means around their 10% and 90% points. Its count includes its share of the bonds, so a formally empty shell has one too.", "Energies are from the valence-band top, and states are counted down to −17 eV. A shell may have gaps between its marks, so its centre is a mean and needn't be a level. Weight in a distant band can pull a mark far out, and the centre too.", "The shares of the highest filled and the lowest empty state are means over any states that are degenerate with them. Those within 0.3 eV can differ, since a flatter band nearby can outweigh that state.", "The remaining notes are on the crystal's structure and ground state.", "The gap in r²SCAN is typically 20 to 30% too narrow, by our tests."], "caution": "Some of these results are doubtful; see the notes after them.", "values": {"filled_shells": {"S 3p": {"electrons_per_atom": 4.8, "centre_eV": -2.57, "lower_mark_eV": -5.0, "upper_mark_eV": -0.6}}, "shares_within_0.3_eV_of_the_valence_band_top_percent": {"S 3p": 97, "the rest": 3}, "shares_within_0.3_eV_of_the_conduction_band_bottom_percent": {"S 3p": 56, "the rest": 44}, "shares_of_the_highest_filled_state_percent": {"S 3p": 98, "the rest": 2}, "shares_of_the_lowest_empty_state_percent": {"S 3p": 53, "the rest": 47}}, "structure": {"cell": {"a": 5.055, "c": 6.059}, "sites": [["Li", "4d", 0, 0.5, 0.25], ["S", "4f", 0.1477, 0.1477, 0]], "relaxed_in": "r²SCAN", "starting_structure": "a calculated one from the Open Quantum Materials Database"}, "ground_state": {"method": "r²SCAN", "program": "our DFT code", "energy_above_hull_meV_per_atom": 50, "magnetic_order": "none"}, "notes_on_the_results": {"notes": ["The rest of the states lies in shells that aren't named, such as most elements' outer s, or in no orbital, as between the atoms. At the conduction-band bottom it is so large that the named shells are a poor description. Most metals' empty p shells aren't projected on, so their neighbours' counts and shares take in part of that weight."]}, "run_times": {"this_property": ["Our DFT code, r²SCAN single point with density of states (8 atoms, 100 k-points, 1,089-point k-mesh for the density of states): 5 s on 16 vCPUs (Intel Xeon)."]}}